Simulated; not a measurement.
{"formula": "Ba2IrInN", "space_group": "P4/mmm", "property": "optical response and colour of a metal", "method": {"name": "r²SCAN+rVV10", "program": "dft", "known_error": "In our tests on 21 metals, its reflectance near 633 nm missed the measured one by 4 percentage points in the median, but by 19 to 28 in copper, TiN and AuAl₂, and in an earlier test by 38 in VN."}, "notes": ["The spectrum is that of independent particles, without local fields or spin–orbit coupling. The free electrons' damping isn't calculated, but taken as 0.1 eV. The transitions between bands are smeared by 0.1 eV, and their lifetimes, which would smooth peaks and dips, are left out.", "A reflectance is a flat surface's at normal incidence, and the colour is that of its mirror reflection in daylight. They and ε are means over polarisations. The film is free-standing and has that mean ε, and the sunlight is AM1.5G. The sphere is far smaller than the wavelength, and a value for a range is a mean over photon energy.", "These are the figures of the magnetic order that is given, and can change much with that order. The plasma energy and colour can be far off if the moments are false.", "The lowest plasmon is taken as the first energy at which ε₁ rises through zero with an ε₂ under 2, or under 5 if that zero is sharp. The strongest peak of energy loss can lie far higher. Over 8 eV ε₁ often grazes zero, so the plasmon can be many eV wide, and another zero could have counted. Its energy hasn't been tested against measurement."], "caution": "The crystal's structure or ground state is in some doubt; see the notes after the results.", "values": {"unscreened_plasma_energy_of_free_electrons_eV": 3.59, "least_unscreened_plasma_energy_over_polarisations_eV": 2.9, "polarisation_of_plasmon_and_onset": "along c", "lowest_plasmon_eV": 10.36, "interband_onset_eV": null, "reflectance_percent": {"450 nm": 46, "550 nm": 46, "633 nm": 58, "650 nm": 60}, "permittivity_at_633_nm": {"ε1": -7.8, "ε2": 7.0}, "interband_ε2": {"0.5 eV": 72, "0.75 eV": 41, "1 eV": 38, "1.25 eV": 28, "1.5 eV": 15, "2 eV": 6.5, "3 eV": 6.6, "5 eV": 4.4}, "plasmonic_quality_−ε1/ε2_at_633_nm": 1.1, "colour_CIELAB": {"L*": 75, "a*": 6, "b*": 3, "C*": 7}, "sunlight_absorbed_by_an_opaque_piece_percent": 39, "daylight_through_a_10_nm_film_percent": 51, "width_of_hyperbolic_range_eV": 0.0, "absorption_of_a_small_sphere_in_water_um2_per_um3": {"400 to 700 nm": 28, "700 to 1350 nm": 6.9}, "mean_interband_ε2_from_800_to_2500_nm": 36}, "structure": {"cell": {"a": 5.949, "c": 3.749}, "sites": [["Ba", "2e", 0, 0.5, 0.5], ["Ir", "1a", 0, 0, 0], ["In", "1c", 0.5, 0.5, 0], ["N", "1b", 0, 0, 0.5]], "relaxed_in": "r²SCAN+rVV10", "starting_structure": "a calculated one from the Alexandria database"}, "ground_state": {"method": "r²SCAN+rVV10", "program": "dft", "energy_above_hull_meV_per_atom": 99, "magnetic_order": "antiferromagnetic", "kind_of_order_is_decided_in_this_method": false}, "notes_on_the_results": {"notes": ["The free electrons' plasma energy is 3.59 eV (3.3 across c and 4.1 along c). The plasmon is given for light polarised along c, where the crystal conducts best. That polarisation's ε₁ first rises through zero at 6.31 eV, but with an ε₂ of 2.2 that is too damped to count as a plasmon. With such a loss a zero counts only if its width is under a fifth of its energy, and this one's width is 1.59 eV. The lowest zero that is sharp, or has little loss, is the plasmon at 10.36 eV. By axis, the lowest plasmons are: 7.63 eV (a zero at 2.17 eV is too damped) across c and none under 8 eV (a zero at 6.31 eV is too damped) along c.", "For light polarised along c, the ε₂ of the transitions between bands is already over 1 at 0.3 eV, the lowest energy that is looked at, so no onset is given. A clear window, in which it stays under 1 just above the plasmon, is looked for only where the plasmon lies under 5 eV.", "At 633 nm, by axis, ε is −2.5 + 6.1i across c and −18 + 8.7i along c. Depending on the polarisation, it reflects 45% across c and 83% along c, a contrast of 38 points.", "Between 0.5 and 5 eV, a small sphere of it in water absorbs with its most prominent peak at 3.60 eV, where its cross-section for each volume is 78 μm² per μm³ and ε is −2.6 + 3.1i for the polarisation that absorbs most. The sphere's plasmon needs ε₁ near −3.5 and a small ε₂.", "From 3.88 eV to 5.72 eV, ε₁ is negative for one polarisation and positive for another, and that is the widest of several such stretches. But to count as hyperbolic it has to be larger in size than ε₂ in both, and no such range is 0.05 eV wide. Within that stretch it comes nearest at 5.13 eV, where ε is 1.2 + 4.7i across c and −1.2 + 4.6i along c.", "The remaining notes are on the crystal's structure and ground state.", "The magnetic order is undecided, since the lowest states are too close to rank with confidence. Only some starts reach its moments, and DFT often gives such a metal moments that the real one lacks, so this one's may not be real."]}, "run_times": {"this_property": ["r²SCAN+rVV10 single point with independent-particle optics (10 atoms, 360 k-points, 180-point k-mesh for the optics, 161 bands, k·p interpolation between the k-points, spin-polarised): 2.0 min on 16 vCPUs (AMD EPYC)."]}}